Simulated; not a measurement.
{"formula": "ScTaO4", "space_group": "Pnc2", "property": "infrared spectrum", "method": {"name": "r²SCAN, from the harmonic vibrations at Γ and the Born charges", "program": "dft", "known_error": "In our tests of r²SCAN on 200 measured infrared and Raman lines of 41 crystals, half of the frequencies were within 1.6% and nine in ten within 7%, soft ones worst, but no intensity was compared with a measurement."}, "notes": ["By symmetry, the optical modes are 8A2, seen in Raman spectra alone; and 7A1 + 9B1 + 9B2, seen in both Raman and infrared spectra.", "Only a few kinds of bond are examined in naming a mode's motion, so it may also stretch others.", "The lines are at their harmonic, transverse frequencies. Stability away from Γ wasn't calculated. Intensities are areas, averaged over directions and for a mole of the formula as it's written. A relative one has the largest as 100, and is null where symmetry forbids the line. Brackets give the direction of the field that is absorbed. Only the main shares of the kinetic energy are given.", "The values leave out spin–orbit coupling.", "The remaining notes are on the crystal's structure and ground state.", "In a wide-gap oxide of Ti, V, Nb, Ta, Mo or W, the gap in r²SCAN is typically 0 to 15% below the measured edge of absorption, by our tests."], "caution": "Some of these results are doubtful; see the notes after them.", "structure": {"cell": {"a": 5.141, "b": 4.781, "c": 5.686}, "sites": [["Sc", "2a", 0, 0, 0], ["Ta", "2b", 0.5, 0, 0.354], ["O", "4c", 0.1862, 0.212, 0.2857], ["O", "4c", 0.342, 0.738, 0.5638]], "relaxed_in": "r²SCAN", "starting_structure": "a calculated one from the Alexandria database"}, "values": {"infrared_active_lines": 25, "strongest_line_cm-1": 283, "its_intensity_km_per_mol": 1222, "total_intensity_km_per_mol": 8501, "highest_polar_longitudinal_frequency_cm-1": 812, "lines": [{"frequency_cm-1": 138, "symmetry": "B1 (∥ a)", "relative_intensity": 1, "raman_active": true, "kinetic_energy": "Ta 69%, Sc 20%"}, {"frequency_cm-1": 141, "symmetry": "B2 (∥ b)", "relative_intensity": 14, "raman_active": true, "kinetic_energy": "Ta 76%, O 17%"}, {"frequency_cm-1": 146, "symmetry": "A1 (∥ c)", "relative_intensity": 3, "raman_active": true, "kinetic_energy": "Sc 49%, Ta 28%, O 23%"}, {"frequency_cm-1": 192, "symmetry": "B1 (∥ a)", "relative_intensity": 6, "raman_active": true, "kinetic_energy": "O 86%"}, {"frequency_cm-1": 195, "symmetry": "A2", "relative_intensity": null, "raman_active": true, "kinetic_energy": "Ta 90%"}, {"frequency_cm-1": 196, "symmetry": "B2 (∥ b)", "relative_intensity": 13, "raman_active": true, "kinetic_energy": "O 44%, Ta 43%"}, {"frequency_cm-1": 214, "symmetry": "B1 (∥ a)", "relative_intensity": 4, "raman_active": true, "kinetic_energy": "O 80%, Sc 16%"}, {"frequency_cm-1": 229, "symmetry": "B2 (∥ b)", "relative_intensity": 29, "raman_active": true, "kinetic_energy": "Sc 65%, O 30%"}, {"frequency_cm-1": 261, "symmetry": "B2 (∥ b)", "relative_intensity": 5, "raman_active": true, "kinetic_energy": "Sc 85%"}, {"frequency_cm-1": 279, "symmetry": "A1 (∥ c)", "relative_intensity": 58, "raman_active": true, "kinetic_energy": "O 72%, Sc 27%"}, {"frequency_cm-1": 283, "symmetry": "B1 (∥ a)", "relative_intensity": 100, "raman_active": true, "kinetic_energy": "O 55%, Sc 30%, Ta 15%"}, {"frequency_cm-1": 287, "symmetry": "A1 (∥ c)", "relative_intensity": 33, "raman_active": true, "kinetic_energy": "O 93%"}, {"frequency_cm-1": 309, "symmetry": "B2 (∥ b)", "relative_intensity": 2, "raman_active": true, "kinetic_energy": "O 96%"}, {"frequency_cm-1": 309, "symmetry": "A2", "relative_intensity": null, "raman_active": true, "kinetic_energy": "Sc 77%, O 21%"}, {"frequency_cm-1": 341, "symmetry": "A2", "relative_intensity": null, "raman_active": true, "kinetic_energy": "O 88%"}, {"frequency_cm-1": 346, "symmetry": "B1 (∥ a)", "relative_intensity": 44, "raman_active": true, "kinetic_energy": "Sc 66%, O 21%"}, {"frequency_cm-1": 393, "symmetry": "A2", "relative_intensity": null, "raman_active": true, "kinetic_energy": "O 95%"}, {"frequency_cm-1": 409, "symmetry": "B1 (∥ a)", "relative_intensity": 2, "raman_active": true, "kinetic_energy": "O 81%"}, {"frequency_cm-1": 414, "symmetry": "A1 (∥ c)", "relative_intensity": 59, "raman_active": true, "kinetic_energy": "O 92%"}, {"frequency_cm-1": 415, "symmetry": "B2 (∥ b)", "relative_intensity": 69, "raman_active": true, "kinetic_energy": "O 90%"}, {"frequency_cm-1": 427, "symmetry": "B1 (∥ a)", "relative_intensity": 0, "raman_active": true, "kinetic_energy": "O 58%, Sc 31%"}, {"frequency_cm-1": 444, "symmetry": "A1 (∥ c)", "relative_intensity": 16, "raman_active": true, "kinetic_energy": "O 100%", "motion": "stretches Ta–O"}, {"frequency_cm-1": 469, "symmetry": "A2", "relative_intensity": null, "raman_active": true, "kinetic_energy": "O 95%"}, {"frequency_cm-1": 482, "symmetry": "B2 (∥ b)", "relative_intensity": 21, "raman_active": true, "kinetic_energy": "O 97%"}, {"frequency_cm-1": 498, "symmetry": "B2 (∥ b)", "relative_intensity": 86, "raman_active": true, "kinetic_energy": "O 94%", "motion": "stretches Ta–O"}, {"frequency_cm-1": 523, "symmetry": "B1 (∥ a)", "relative_intensity": 80, "raman_active": true, "kinetic_energy": "O 93%", "motion": "stretches Ta–O"}, {"frequency_cm-1": 590, "symmetry": "A2", "relative_intensity": null, "raman_active": true, "kinetic_energy": "O 99%"}, {"frequency_cm-1": 604, "symmetry": "A1 (∥ c)", "relative_intensity": 29, "raman_active": true, "kinetic_energy": "O 98%", "motion": "stretches Ta–O"}, {"frequency_cm-1": 617, "symmetry": "B2 (∥ b)", "relative_intensity": 12, "raman_active": true, "kinetic_energy": "O 98%", "motion": "stretches Ta–O"}, {"frequency_cm-1": 621, "symmetry": "A2", "relative_intensity": null, "raman_active": true, "kinetic_energy": "O 96%", "motion": "stretches Ta–O"}, {"frequency_cm-1": 669, "symmetry": "B1 (∥ a)", "relative_intensity": 4, "raman_active": true, "kinetic_energy": "O 94%", "motion": "stretches Ta–O"}, {"frequency_cm-1": 741, "symmetry": "A1 (∥ c)", "relative_intensity": 3, "raman_active": true, "kinetic_energy": "O 100%", "motion": "stretches Ta–O"}, {"frequency_cm-1": 856, "symmetry": "A2", "relative_intensity": null, "raman_active": true, "kinetic_energy": "O 99%", "motion": "stretches Ta–O"}]}, "ground_state": {"method": "r²SCAN", "program": "dft", "energy_above_hull_meV_per_atom": 17, "magnetic_order": "none"}, "notes_on_the_results": {"notes": ["The second strongest line, at 498 cm⁻¹, is 86% as strong as the strongest, so a small error could make them change places.", "The Born charges, as means over directions and each element's atoms, are 4.28 for Sc, 6.54 for Ta and −2.70 for O. A line's dipole needn't follow from the mean Born charges, since their principal values run from −4.68 to −1.23 for O.", "The remaining notes are on the crystal's structure and ground state.", "The crystal lies 17 meV per atom above another structure of this formula, one from the Materials Project in space group P2/c."]}, "run_times": {"this_property": ["r²SCAN DFPT Γ-point phonons, permittivity and Born charges with their ground state (12 atoms, 72 k-points, further k-points of its own for the field's response): 25 s on 16 vCPUs (AMD EPYC)."]}}